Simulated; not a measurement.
{"formula": "Ba3Sr3AuIn2", "space_group": "P-62m", "property": "orbital make-up of the electronic states", "method": {"name": "r²SCAN, with Löwdin's projections of the states", "program": "our DFT code", "known_error": "In our tests on 61 crystals, our DFT code and VASP agreed within 0.05 eV on a centre and 1 point on a share nine times in ten, but another choice of orbitals often changes a share by 10 to 60% of itself, and typically moves a centre by 0.1 eV, or by 0.3 for an early metal's d and 0.7 for a metal's p."}, "notes": ["Our DFT code projects the states on free atoms' orbitals, made orthogonal by Löwdin's method, and our own script averages over energy, so counts and shares are approximate.", "A shell's centre is the mean energy of the middle 80% of its filled states, over all its element's atoms, and its marks are the means around their 10% and 90% points. Its count includes its share of the bonds, so a formally empty shell has one too.", "Energies are from the Fermi level, and states are counted down to −12 eV, or −17 for Ba 5p, In 5s and In 5p. A shell may have gaps between its marks, so its centre is a mean and needn't be a level. Weight in a distant band can pull a mark far out, and the centre too.", "Densities of states are of both spins, and are converged to about 5%, except beside narrow peaks and in dips. Those at the Fermi level are averaged over about 0.1 eV, so beside a steep edge they take in its tail.", "The rest of the states lies in shells that aren't named, such as most elements' outer s, or in no orbital, as between the atoms. Most metals' empty p shells aren't projected on, so their neighbours' counts and shares take in part of that weight.", "The empty d shells of Ba and Sr are projected on for the shares, and not for the counts.", "The d shells of Ba and Sr are wide enough to take in part of the neighbours' states, so their weight at the Fermi level can be too high.", "These states are calculated without spin–orbit coupling, which would split Au 5d, Ba 5p and In 5p.", "The remaining notes are on the crystal's structure and ground state.", "r²SCAN can give a metal moments that are too large, or that the real one lacks, and can choose the wrong order."], "caution": "The crystal's structure or ground state is in some doubt; see the notes after the results.", "structure": {"cell": {"a": 9.693, "c": 4.645}, "sites": [["Ba", "3f", 0.4152, 0, 0], ["Sr", "3g", 0.7611, 0, 0.5], ["Au", "1a", 0, 0, 0], ["In", "2d", "1/3", "2/3", 0.5]], "relaxed_in": "r²SCAN", "starting_structure": "a calculated one from the Alexandria database"}, "values": {"filled_shells": {"Ba 5p": {"electrons_per_atom": 6.0, "centre_eV": -14.34, "lower_mark_eV": -14.5, "upper_mark_eV": -14.1}, "Au 5d": {"electrons_per_atom": 9.9, "centre_eV": -4.44, "lower_mark_eV": -4.6, "upper_mark_eV": -4.3}, "In 5s": {"electrons_per_atom": 1.7, "centre_eV": -4.88, "lower_mark_eV": -5.4, "upper_mark_eV": -3.3}, "In 5p": {"electrons_per_atom": 3.3, "centre_eV": -0.79, "lower_mark_eV": -2.0, "upper_mark_eV": -0.1}}, "states_at_the_fermi_level_per_eV_per_atom": 0.52, "mean_states_per_eV_per_atom_in_ranges_from_the_fermi_level": {"−1.5 to 0 eV": 0.78, "−0.3 to 0 eV": 1.08, "0 to 0.3 eV": 0.54, "0 to 1.5 eV": 1.17}, "shares_at_the_fermi_level_percent": {"In 5p": 33, "Ba 5d": 26, "Sr 4d": 23, "In 5s": 1, "the rest": 17}, "states_at_the_fermi_level_per_eV_per_atom_of_its_element": {"Ba 5d": 0.4, "Sr 4d": 0.35, "Au 5d": 0.016, "In 5s": 0.021, "In 5p": 0.77}}, "ground_state": {"method": "r²SCAN", "program": "our DFT code", "energy_above_hull_meV_per_atom": 67, "magnetic_order": "ferromagnetic", "kind_of_order_is_decided_in_this_method": false}, "notes_on_the_results": {"notes": ["Within 1.5 eV of the Fermi level the density of states, per eV and atom and averaged over about 0.1 eV, is highest (1.74) at +1.05 eV. It stays above half of that from +0.33 to +1.43 eV. Within 1.5 eV of the Fermi level it is lowest (0.44) at +0.10 eV.", "The remaining notes are on the crystal's structure and ground state.", "In its magnetic order, a distortion shifts atoms by up to 0.01 Å, which is averaged out in the structure that is given.", "Spin–orbit coupling takes the ground state's density of states at the Fermi level from 0.52 to 0.62 per eV per atom."]}, "run_times": {"this_property": ["Our DFT code, r²SCAN single point with density of states, 2 runs (18 atoms, 100 k-points, 448-point k-mesh for the density of states, spin-polarised): 4.5 to 4.7 min each on 16 vCPUs (AMD EPYC).", "Of these, the runs added for the analysis of the shells (methods run: r²SCAN) used 73 vCPU-minutes.", "Of these, the runs added for the analysis of the Fermi level (methods run: r²SCAN) used 75 vCPU-minutes.", "A calculation may also rest on runs that weren't added for it."]}}